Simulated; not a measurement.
{"formula": "KLa(CO3)2", "space_group": "C2/c", "property": "orbital make-up of the electronic states", "method": {"name": "r²SCAN, with Löwdin's projections of the states", "program": "our DFT code", "known_error": "In our tests on 61 crystals, our DFT code and VASP agreed within 0.05 eV on a centre and 1 point on a share nine times in ten, but another choice of orbitals often changes a share by 10 to 60% of itself, and typically moves a centre by 0.1 eV, or by 0.3 for an early metal's d and 0.7 for a metal's p."}, "notes": ["Our DFT code projects the states on free atoms' orbitals, made orthogonal by Löwdin's method, and our own script averages over energy, so counts and shares are approximate.", "A shell's centre is the mean energy of the middle 80% of its filled states, over all its element's atoms, and its marks are the means around their 10% and 90% points. Its count includes its share of the bonds, so a formally empty shell has one too.", "What a shell has below the lowest energy that is counted, as in the 2s bands of N, O and F, is left out, so its count can be short.", "Energies are from the valence-band top, and states are counted down to −12 eV, or −17 for K 3p. A shell may have gaps between its marks, so its centre is a mean and needn't be a level. Weight in a distant band can pull a mark far out, and the centre too.", "The shares of the highest filled and the lowest empty state are means over any states that are degenerate with them. Those within 0.3 eV can differ, since a flatter band nearby can outweigh that state.", "The rest of the states lies in shells that aren't named, such as most elements' outer s, or in no orbital, as between the atoms. Most metals' empty p shells aren't projected on, so their neighbours' counts and shares take in part of that weight.", "The d shell of La is wide enough to take in part of the neighbours' states, so its weight in the filled states can be too high.", "The f shell of La is empty in the free atom, so its count is mixed in from other states, and its weight in the filled states depends much on the projection.", "r²SCAN puts the empty f levels of La too low, so their share of the lowest empty states can be too high.", "The remaining notes are on the crystal's structure and ground state.", "The gap in r²SCAN is typically 20 to 30% too narrow, by our tests."], "structure": {"cell": {"a": 8.75, "b": 9.943, "c": 7.127, "beta": 111.96}, "sites": [["K", "4e", 0, 0.1315, 0.25], ["La", "4e", 0, 0.6058, 0.25], ["C", "8f", 0.2381, 0.3847, 0.2739], ["O", "8f", 0.0963, 0.3862, 0.1226], ["O", "8f", 0.1697, 0.2185, 0.6933], ["O", "8f", 0.2228, 0.0121, 0.6105]], "relaxed_in": "r²SCAN", "starting_structure": "a calculated one from the Alexandria database"}, "values": {"filled_shells": {"K 3p": {"electrons_per_atom": 6.0, "centre_eV": -11.44, "lower_mark_eV": -11.5, "upper_mark_eV": -11.4}, "La 5d": {"electrons_per_atom": 1.1, "centre_eV": -3.88, "lower_mark_eV": -7.5, "upper_mark_eV": -0.9}, "La 4f": {"electrons_per_atom": 0.2, "centre_eV": -2.32, "lower_mark_eV": -6.4, "upper_mark_eV": -0.4}, "C 2p": {"electrons_per_atom": 1.4, "centre_eV": -5.77, "lower_mark_eV": -6.3, "upper_mark_eV": -5.3}, "O 2p": {"electrons_per_atom": 4.7, "centre_eV": -2.92, "lower_mark_eV": -6.7, "upper_mark_eV": -0.7}}, "shares_within_0.3_eV_of_the_valence_band_top_percent": {"O 2p": 96, "La 4f": 1, "La 5d": 1, "the rest": 1}, "shares_within_0.3_eV_of_the_conduction_band_bottom_percent": {"La 4f": 85, "La 5d": 7, "C 2p": 5, "O 2p": 2, "the rest": 2}, "shares_of_the_highest_filled_state_percent": {"O 2p": 97, "La 5d": 1, "the rest": 1}, "shares_of_the_lowest_empty_state_percent": {"La 5d": 53, "C 2p": 21, "La 4f": 20, "O 2p": 3, "the rest": 2}}, "ground_state": {"method": "r²SCAN", "program": "our DFT code", "energy_above_hull_meV_per_atom": 0, "magnetic_order": "none"}, "notes_on_the_results": {"notes": ["The highest energy at which K 3p holds most of the states is −11.36 eV, and the next band begins 3.20 eV above that."]}, "run_times": {"this_property": ["Our DFT code, r²SCAN single point with density of states (20 atoms, 4×4×4 k-mesh, 9×9×9 k-mesh for the density of states): 31 s on 16 vCPUs (AMD EPYC)."]}}